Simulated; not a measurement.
{"formula": "Co2PdPt", "space_group": "Cmmm", "property": "orbital make-up of the electronic states", "method": {"name": "r²SCAN, with Löwdin's projections of the states", "program": "our DFT code", "known_error": "In our tests on 61 crystals, our DFT code and VASP agreed within 0.05 eV on a centre and 1 point on a share nine times in ten, but another choice of orbitals often changes a share by 10 to 60% of itself, and typically moves a centre by 0.1 eV, or by 0.3 for an early metal's d and 0.7 for a metal's p."}, "notes": ["Our DFT code projects the states on free atoms' orbitals, made orthogonal by Löwdin's method, and our own script averages over energy, so counts and shares are approximate.", "A shell's centre is the mean energy of the middle 80% of its filled states, over all its element's atoms, and its marks are the means around their 10% and 90% points. Its count includes its share of the bonds, so a formally empty shell has one too.", "Energies are from the Fermi level, and states are counted down to −12 eV. A shell may have gaps between its marks, so its centre is a mean and needn't be a level. Weight in a distant band can pull a mark far out, and the centre too.", "Densities of states are of both spins, and are converged to about 5%, except beside narrow peaks and in dips. Those at the Fermi level are averaged over about 0.1 eV, so beside a steep edge they take in its tail.", "The rest of the states lies in shells that aren't named, such as most elements' outer s, or in no orbital, as between the atoms. Most metals' empty p shells aren't projected on, so their neighbours' counts and shares take in part of that weight.", "These states are calculated without spin–orbit coupling, which would split Pt 5d.", "The remaining notes are on the crystal's structure and ground state.", "r²SCAN puts the magnetic metals Cr, Fe and Co too low in energy beside many of their compounds, so one that has been made can seem unstable, most of all where that element is among its competing phases.", "r²SCAN can give a metal moments that are too large, or that the real one lacks, and can choose the wrong order."], "structure": {"cell": {"a": 5.325, "b": 7.469, "c": 2.662}, "sites": [["Co", "4e", 0.25, 0.25, 0], ["Pd", "2c", 0.5, 0, 0.5], ["Pt", "2d", 0, 0, 0.5]], "relaxed_in": "r²SCAN", "starting_structure": "a calculated one from the Alexandria database"}, "values": {"filled_shells": {"Co 3d": {"electrons_per_atom": 7.6, "centre_eV": -2.73, "lower_mark_eV": -5.0, "upper_mark_eV": -0.6}, "Pd 4d": {"electrons_per_atom": 9.3, "centre_eV": -3.46, "lower_mark_eV": -5.6, "upper_mark_eV": -1.4}, "Pt 5d": {"electrons_per_atom": 9.0, "centre_eV": -3.81, "lower_mark_eV": -6.0, "upper_mark_eV": -1.3}}, "states_at_the_fermi_level_per_eV_per_atom": 0.73, "mean_states_per_eV_per_atom_in_ranges_from_the_fermi_level": {"−1.5 to 0 eV": 1.13, "−0.3 to 0 eV": 0.92, "0 to 0.3 eV": 0.74, "0 to 1.5 eV": 0.92}, "shares_at_the_fermi_level_percent": {"Co 3d": 66, "Pt 5d": 11, "Pd 4d": 9, "the rest": 14}, "states_at_the_fermi_level_per_eV_per_atom_of_its_element": {"Co 3d": 0.96, "Pd 4d": 0.27, "Pt 5d": 0.32}}, "ground_state": {"method": "r²SCAN", "program": "our DFT code", "energy_above_hull_meV_per_atom": 53, "magnetic_order": "ferromagnetic"}, "notes_on_the_results": {"notes": ["Within 1.5 eV of the Fermi level the density of states, per eV and atom and averaged over about 0.1 eV, is highest (1.72) at the lower end of that range. Within 1.5 eV of the Fermi level it is lowest (0.36) at the upper end of that range."]}, "run_times": {"this_property": ["Our DFT code, r²SCAN single point with density of states (4 atoms, 832 k-points, 5,625-point k-mesh for the density of states, spin-polarised): 22 s on 16 vCPUs (Intel Xeon)."]}}